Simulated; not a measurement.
{"formula": "RbNa3Pa4O12", "space_group": "Im-3", "property": "spin–orbit splittings at the band edges", "method": {"name": "r²SCAN with spin–orbit coupling", "program": "dft", "known_error": "In our tests on 11 semiconductors with no atom heavier than tellurium, r²SCAN's split-off energies were typically 5% under the measured ones (in Carrier and Wei, arXiv:cond-mat/0403409), while its gaps are usually too narrow, and its spin splittings have had only one test against measurement (Sakano et al., arXiv:1205.3005)."}, "notes": ["The bands, and so the gap, were made self-consistent with spin–orbit coupling, with no atom moved.", "The crystal has an inversion, which with time reversal keeps every level twofold, so no band's spins are split.", "The remaining notes are on the crystal's structure and ground state.", "Few compounds of Pa have been made, so a missing competing phase is likelier than usual.", "Where empty 5f levels set the gap, that in r²SCAN can be far narrower than a hybrid functional's, and we haven't tested it against measurement.", "With spin–orbit coupling a gap in r²SCAN is usually too narrow, so it needn't be nearer the real one than the gap without."], "caution": "Some of these results are doubtful; see the notes after them.", "structure": {"cell": {"a": 8.453}, "sites": [["Rb", "2a", 0, 0, 0], ["Na", "6b", 0, 0.5, 0.5], ["Pa", "8c", 0.25, 0.25, 0.25], ["O", "24g", 0, 0.2009, 0.2938]], "relaxed_in": "r²SCAN", "starting_structure": "a calculated one from the Alexandria database"}, "values": {"r²SCAN_gap_without_the_coupling_eV": 3.43, "r²SCAN_gap_with_the_coupling_eV": 2.83, "valence_top_at": "Γ", "conduction_bottom_at": "H", "valence_spin_splitting_meV": 0, "valence_spin_splitting_coefficient_α_eV_Å": 0, "conduction_spin_splitting_meV": 0, "conduction_spin_splitting_coefficient_α_eV_Å": 0}, "ground_state": {"method": "r²SCAN", "program": "dft", "energy_above_hull_meV_per_atom": 15, "magnetic_order": "none"}, "notes_on_the_results": {"notes": ["Without the coupling, the valence edge at Γ is a threefold level. With it, the second pair of levels there lies under 1 meV lower than the first, and the third 973 meV lower. The closest fit to one threefold level has a split-off energy of 973 meV. That doesn't count as a value, since without the coupling another level lies 574 meV lower, and the coupling here may be strong enough to mingle the two.", "Without the coupling, the conduction edge isn't a threefold level that lies clear of the other bands, so it gets no split-off energy."]}, "run_times": {"this_property": ["r²SCAN+SOC single point with band energies (20 atoms, 32 k-points, with a search for the band edges over many further k-points): 22 s on 16 vCPUs (Intel Xeon)."]}}